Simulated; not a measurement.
{"formula": "Cs6Cl5F", "space_group": "C2/m", "property": "refractive index and optical absorption", "method": {"name": "r²SCAN+rVV10 by independent particles, moved to HSE06's gap, without excitons, local fields, phonons or spin–orbit coupling", "program": "dft", "known_error": "In our tests on 54 crystals with direct gaps over 1.2 eV, it missed the refractive index measured below the gap by 3% on average, while Abbe numbers were about a quarter too high, and absorption near the edge was often only half the measured."}, "notes": ["The onsets rest on HSE06's gap, which is too narrow in such halides, and leave out excitons, which lower a real edge and so take back part of that error. In our tests on five, that gap lay from 1.5 eV under the measured edge of absorption to 0.3 above it.", "The remaining notes are on the crystal's structure and ground state.", "The gap of a halide in r²SCAN+rVV10 is typically 25 to 35% too narrow, by our tests."], "values": {"refractive_index_at_long_wavelengths": 1.58, "electronic_permittivity": 2.5, "refractive_index_at_589_nm": 1.6, "birefringence_at_long_wavelengths": 0.001, "birefringence_at_589_nm": 0.001, "abbe_number": 50, "onset_of_direct_absorption_at_1_per_μm_eV": 6.32, "onset_above_band_gap_eV": 0.06, "onset_of_direct_absorption_at_10_per_μm_eV": 6.76, "direct_absorption_at_589_nm_per_μm": 0, "efficiency_of_an_ideal_solar_cell_0.5_μm_thick_by_direct_absorption_percent": 0.0}, "structure": {"cell": {"a": 8.288, "b": 14.347, "c": 8.253, "beta": 109.76}, "sites": [["Cs", "4i", 0.2763, 0, 0.7367], ["Cs", "8j", 0.2303, 0.3465, 0.7332], ["Cl", "2a", 0, 0, 0], ["Cl", "4g", 0, 0.3233, 0], ["Cl", "4h", 0, 0.1639, 0.5], ["F", "2d", 0, 0.5, 0.5]], "relaxed_in": "r²SCAN+rVV10", "starting_structure": "a calculated one from the Alexandria database"}, "ground_state": {"method": "r²SCAN+rVV10", "program": "dft", "energy_above_hull_meV_per_atom": 54, "magnetic_order": "none"}, "notes_on_the_results": {"notes": ["Every transition is moved up by 0.82 eV, which makes the least direct gap 6.26 eV, as in HSE06. That is also its band gap.", "The transition across r²SCAN+rVV10's least direct gap, at Γ, is allowed: its Kane energy 2|p|²/m is 2.49 eV, as a mean over polarisations. That is summed over the 2 transitions within about 0.03 eV of the lowest. Another strong transition lies only 0.06 eV higher, and isn't counted.", "The polarisations' onsets lie close together: their spread, from where one reaches 1 per μm to where all do, is 0.04 eV.", "Up to 13 eV, the mean ε₂, smoothed by 0.1 eV, has peaks of 2.3 at 8.7 eV, 3.3 at 10.1 eV and 2.2 at 11.8 eV."]}, "run_times": {"this_property": ["HSE06 single point with band energies (12 atoms, 18 k-points, bands at 7 k-points): 22 s on 16 vCPUs (Intel Xeon).", "r²SCAN+rVV10 single point with independent-particle optics (12 atoms, 36 k-points, 126 bands, k·p interpolation between the k-points): 86 s on 4 vCPUs (Intel Xeon).", "r²SCAN+rVV10 single point with independent-particle optics (12 atoms, 36 k-points, 1 k-point for the optics, 41 empty bands): 44 s on 4 vCPUs (Intel Xeon).", "Together these used 15 vCPU-minutes."]}}